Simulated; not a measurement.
{"formula": "BaAgW2O8", "space_group": "P-1", "property": "altermagnetism and spin splitting", "method": {"name": "r²SCAN", "program": "dft", "known_error": "Its classing of a given order agreed with a second analysis for all 137 antiferromagnets in our tests, so it is as sure as the calculated order and structure."}, "notes": ["In the calculated order, spins are opposed in all of the Ag–Ag pairs at 4.97 Å and in none at 6.24 Å. The real crystal's pattern can be another.", "The values leave out spin–orbit coupling.", "The remaining notes are on the crystal's structure and ground state.", "r²SCAN can choose the wrong magnetic order, or give one to a crystal that really has none."], "caution": "The crystal's structure or ground state is in some doubt; see the notes after the results.", "values": {"is_altermagnet": false, "largest_spin_moment_within_a_sphere_μB": 0.38}, "structure": {"cell": {"a": 4.965, "b": 6.244, "c": 6.738, "alpha": 108.26, "beta": 91.32, "gamma": 110.83}, "sites": [["Ag", "1a", 0, 0, 0], ["Ba", "1f", 0.5, 0, 0.5], ["W", "2i", 0.2476, 0.5222, 0.8453], ["O", "2i", 0.1355, 0.676, 0.1601], ["O", "2i", 0.2258, 0.7853, 0.797], ["O", "2i", 0.285, 0.3461, 0.5961], ["O", "2i", 0.3519, 0.3113, 0.0043]], "relaxed_in": "r²SCAN", "starting_structure": "a calculated one from the Alexandria database"}, "ground_state": {"method": "r²SCAN", "program": "dft", "energy_above_hull_meV_per_atom": 40, "magnetic_order": "antiferromagnetic"}, "notes_on_the_results": {"notes": ["It isn't an altermagnet, since a translation takes one spin's atoms to the other's, which makes the two spins' bands the same at every k-point. None of the orders that were searched is one.", "The remaining notes are on the crystal's structure and ground state.", "Without a U, the gap in r²SCAN of a compound with moments on an open d shell can be several times too narrow."]}}